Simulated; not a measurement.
{"formula": "C10H14Cl4CoN4", "space_group": "C2/c", "property": "vacancy", "of": {"defect": "H vacancy", "site": ["H", "8f", 0.2338, 0.408, 0.9], "charge": 0}, "method": {"name": "r²SCAN+rVV10 supercell, relaxed in a fixed cell", "program": "dft", "known_error": "In 25 pure metals the vacancy's energy was 0.3 eV from the measured one on average and up to 1.1 eV off, and five vacancies other than O's in compounds with a gap were 0.2 to 1.1 eV too low; no alloy or metallic compound was checked, and of magnetic compounds only two oxides, whose O vacancies were 0.3 and 0.9 eV too high."}, "notes": ["It is in a ferromagnetic supercell of 198 atoms that repeats every 13.9 Å.", "In the compound the chemical potential of H is at most its element's, and wherever it is lower, the vacancy costs less by as much.", "This functional tends to spread holes that may really be localised, with a distortion and a deep level, and no starting structure was made to localise a single one.", "Only the neutral defect was calculated, though in a crystal with a gap a charged one may cost less.", "An element's sites are numbered in the order in which the structure lists them.", "The remaining notes are on the crystal's structure and ground state.", "Without a U, the gap in r²SCAN+rVV10 of a compound with moments on an open d shell can be several times too narrow.", "r²SCAN+rVV10 can choose the wrong magnetic order, or give one to a crystal that really has none."], "caution": "Some of these results are doubtful; see the notes after them.", "structure": {"cell": {"a": 7.995, "b": 14.2, "c": 13.261, "beta": 96.27}, "sites": [["Co", "4e", 0, 0.0417, 0.25], ["C", "8f", 0.0097, 0.2735, 0.4748], ["C", "8f", 0.0127, 0.3301, 0.3913], ["C", "8f", 0.0786, 0.4149, 0.1174], ["C", "8f", 0.085, 0.3009, 0.9465], ["C", "8f", 0.1673, 0.4404, 0.0395], ["N", "8f", 0.0991, 0.2487, 0.8647], ["N", "8f", 0.1679, 0.3844, 0.9568], ["H", "8f", 0.0372, 0.1862, 0.8572], ["H", "8f", 0.0787, 0.2077, 0.482], ["H", "8f", 0.0871, 0.3081, 0.332], ["H", "8f", 0.0808, 0.4606, 0.1827], ["H", "8f", 0.1612, 0.2736, 0.8073], ["H", "8f", 0.2338, 0.408, 0.9], ["H", "8f", 0.2402, 0.5044, 0.0379], ["Cl", "8f", 0.1031, 0.0504, 0.6323], ["Cl", "8f", 0.2227, 0.1331, 0.304]], "relaxed_in": "r²SCAN+rVV10", "starting_structure": "a measured one from the Crystallography Open Database"}, "values": {"formation_energy_with_its_atom_put_in_its_element_eV": 2.19, "the_same_with_no_atom_moved_eV": 2.46, "element_as": "H₂ molecules", "change_of_net_moment_muB": null}, "ground_state": {"method": "r²SCAN+rVV10", "program": "dft", "energy_above_hull_meV_per_atom": 164, "magnetic_order": "ferromagnetic", "kind_of_order_is_decided_in_this_method": false}, "notes_on_the_results": {"notes": ["Of the sites that DFT relaxed, the cheapest is H6.", "Relaxing moves the nearest atom, N, by 0.10 Å inwards.", "The crystal's gap in r²SCAN+rVV10 is 2.18 eV, and the vacancy leaves 1.0 holes in the valence band or near it. Further empty levels lie down to about 0.2 eV under the conduction band. Electrons or holes crowd the band of so small a cell, and an estimate of that, 0.03 eV, has been taken off the energy.", "A learned potential (PET-OMat) gave DFT its first guesses, and found no other low minimum by pushing the atoms around this vacancy. Also relaxed: H5, 0.28 eV higher (its largest move is H's 0.49 Å); H1, 0.34 eV higher (its largest move is H's 0.25 Å). Further sites were relaxed only with that potential, which puts H3, H7, H2 and H4 higher, though it can misrank them.", "The net moment changed by 0.00 μB, which can't be trusted, since so small a cell shares the vacancy's electrons or holes between the two spins.", "The remaining notes are on the crystal's structure and ground state.", "The magnetic order is undecided, since the lowest states are too close to rank with confidence."]}, "run_times": {"this_property": ["Choice of a supercell: 1 s on 16 vCPUs (Intel Xeon).", "The learned potential PET-OMat, relaxations of a supercell with a vacancy (197 atoms, 7 defect positions): 11 min on 16 vCPUs (AMD EPYC).", "r²SCAN+rVV10 relaxation in a fixed cell, 9 runs (4 k-points, spin-polarised): from 54 s (197 atoms, 2 steps) to 7.0 min (197 atoms, 9 steps) on 16 vCPUs, summing to 21 min.", "r²SCAN+rVV10 single point, 10 runs (spin-polarised): from 24 s (66 atoms, 12 k-points) to 2.8 min (197 atoms, 4 k-points) on 16 vCPUs, summing to 12 min.", "Together these used 12 vCPU-hours.", "Its runs, timed or not, include those on the perfect crystal, but not any shared ones behind its element's energy."]}}